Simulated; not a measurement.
{"formula": "K2ScCrS4", "space_group": "P2/m", "property": "magnetic ordering temperature, exchange couplings and magnons", "method": {"name": "r²SCAN fit to collinear orders' energies, with a classical Monte Carlo", "program": "The DFT code and UppASD 6.0.2", "known_error": "On insulators in our tests, it came within a quarter of the measured ordering temperature for 8 of 17, and was mostly too high."}, "notes": ["The couplings are from the energies of collinear orders, with the relaxed crystal held. 16 runs were made, in cells of up to 32 atoms. The k-meshes have 12 to 30 points.", "The Curie–Weiss temperature is much rougher than an ordering temperature, and can have the wrong sign where couplings compete.", "A coupling's neighbours are the number of such pairs that an atom of its first site has, on average.", "With the same couplings, quantum spins S would have mean-field and Curie–Weiss temperatures (S + 1)/S times as large as these classical ones.", "For Cr, Mn, Fe and Ni, r²SCAN's couplings are about 1.2 to 2.2 times too strong (judging by Alaei et al., arXiv:2504.15764). Classical spins order too low, which partly hides that in the temperature.", "The remaining notes are on the crystal's structure and ground state.", "r²SCAN can choose the wrong magnetic order, or give one to a crystal that really has none."], "caution": "Some of these results are doubtful; see the notes after them.", "values": {"neel_temperature_K": 29, "mean_field_temperature_K": 98, "curie_weiss_temperature_K": 70, "model_keeps_the_order": true, "magnon_bandwidth_meV": 34, "fastest_magnon_speed_km_per_s": 3.1, "mean_spins_with_what_they_induce_μB": {"Cr": 3.0}, "chief_couplings": [{"pair": "Cr–Cr", "distance_Å": 3.74, "neighbours": 2, "spins": "parallel", "J_meV": 12.0}, {"pair": "Cr–Cr", "distance_Å": 7.46, "neighbours": 4, "spins": "opposed", "J_meV": -0.9}, {"pair": "Cr–Cr", "distance_Å": 7.48, "neighbours": 2, "spins": "parallel", "J_meV": -1.2}]}, "structure": {"cell": {"a": 6.451, "b": 3.739, "c": 7.528, "beta": 106.79}, "sites": [["K", "1a", 0, 0, 0], ["K", "1e", 0.5, 0.5, 0], ["Sc", "1f", 0, 0.5, 0.5], ["Cr", "1g", 0.5, 0, 0.5], ["S", "2m", 0.2418, 0, 0.6901], ["S", "2n", 0.2848, 0.5, 0.3172]], "relaxed_in": "r²SCAN", "starting_structure": "a calculated one from the Alexandria database"}, "ground_state": {"method": "r²SCAN", "program": "dft", "energy_above_hull_meV_per_atom": 26, "magnetic_order": "antiferromagnetic"}, "notes_on_the_results": {"notes": ["They are fitted to E = −Σ J e·e over pairs of unit vectors, so a positive J favours parallel spins. There are 5 couplings, out to 7.5 Å, which take in those of longer bonds. Of the couplings, 2 are too small to tell from none, and taken as none. The fit misses the energies by 0.17 meV per spin, where those energies span 28 meV per spin.", "All of one atom's couplings add up to: Cr +25.3 meV. In such a sum each counts as positive where it favours this order. In the model, parallel spins lie 3.6 meV per spin above this order, with the structure held.", "In the model this order is stable against every small turn, so no spiral, canting or other order lies lower.", "In one direction its order has next to no stiffness, since its layers or chains are hardly coupled or since couplings cancel, and a lone layer or chain of such spins never quite orders. So the Monte Carlo's figure is only an estimate: the temperature at which the order spreads across the finite sample that was simulated, or across one of its layers. Whether and where the real crystal orders would depend on its anisotropy and on quantum fluctuations, which are left out.", "The magnons are from linear spin-wave theory without anisotropy. The long waves' speed in the slowest direction couldn't be settled.", "The remaining notes are on the crystal's structure and ground state.", "Without a U, the gap in r²SCAN of a compound with moments on an open d shell can be several times too narrow."]}, "run_times": {"this_property": ["r²SCAN single point, 12 runs (16 atoms, spin-polarised): from 21 s (24 k-points) to 34 s (30 k-points) on 4 vCPUs (Intel Xeon), summing to 5.3 min.", "r²SCAN single point, 4 runs (32 atoms, spin-polarised): from 8 s (12 k-points) to 22 s (18 k-points) on 16 vCPUs, summing to 56 s.", "UppASD, classical Heisenberg Monte Carlo temperature scan with the model's ground state and spin waves (2 spins and 8 couplings per cell, supercells of some thousands of spins): 13 s on 16 vCPUs (Intel Xeon).", "Together these used 39 vCPU-minutes."]}}